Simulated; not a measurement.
{"formula": "Ca3Ir4Si4", "space_group": "Immm", "property": "orbital make-up of the electronic states", "method": {"name": "r²SCAN, with Löwdin's projections of the states", "program": "our DFT code", "known_error": "In our tests on 61 crystals, our DFT code and VASP agreed within 0.05 eV on a centre and 1 point on a share nine times in ten, but another choice of orbitals often changes a share by 10 to 60% of itself, and typically moves a centre by 0.1 eV, or by 0.3 for an early metal's d and 0.7 for a metal's p."}, "notes": ["Our DFT code projects the states on free atoms' orbitals, made orthogonal by Löwdin's method, and our own script averages over energy, so counts and shares are approximate.", "A shell's centre is the mean energy of the middle 80% of its filled states, over all its element's atoms, and its marks are the means around their 10% and 90% points. Its count includes its share of the bonds, so a formally empty shell has one too.", "Energies are from the Fermi level, and states are counted down to −12 eV, or −17 for Si 3p. A shell may have gaps between its marks, so its centre is a mean and needn't be a level. Weight in a distant band can pull a mark far out, and the centre too.", "Densities of states are of both spins, and are converged to about 5%, except beside narrow peaks and in dips. Those at the Fermi level are averaged over about 0.1 eV, so beside a steep edge they take in its tail.", "The rest of the states lies in shells that aren't named, such as most elements' outer s, or in no orbital, as between the atoms. Most metals' empty p shells aren't projected on, so their neighbours' counts and shares take in part of that weight.", "The empty d shell of Ca is projected on for the shares, and not for the counts.", "The d shell of Ca is wide enough to take in part of the neighbours' states, so its weight at the Fermi level can be too high.", "These states are calculated without spin–orbit coupling, which would split Ir 5d."], "structure": {"cell": {"a": 3.982, "b": 4.212, "c": 24.267}, "sites": [["Ca", "2a", 0, 0, 0], ["Ca", "4j", 0.5, 0, 0.1445], ["Ir", "4i", 0, 0, 0.2491], ["Ir", "4j", 0.5, 0, 0.4003], ["Si", "4i", 0, 0, 0.4503], ["Si", "4j", 0.5, 0, 0.3017]], "relaxed_in": "r²SCAN", "starting_structure": "a calculated one from the Alexandria database"}, "values": {"filled_shells": {"Ir 5d": {"electrons_per_atom": 8.3, "centre_eV": -2.96, "lower_mark_eV": -5.4, "upper_mark_eV": -1.2}, "Si 3p": {"electrons_per_atom": 3.0, "centre_eV": -3.68, "lower_mark_eV": -6.2, "upper_mark_eV": -0.7}}, "states_at_the_fermi_level_per_eV_per_atom": 0.36, "mean_states_per_eV_per_atom_in_ranges_from_the_fermi_level": {"−1.5 to 0 eV": 0.5, "−0.3 to 0 eV": 0.4, "0 to 0.3 eV": 0.33, "0 to 1.5 eV": 0.39}, "shares_at_the_fermi_level_percent": {"Si 3p": 36, "Ir 5d": 33, "Ca 3d": 16, "the rest": 15}, "states_at_the_fermi_level_per_eV_per_atom_of_its_element": {"Ca 3d": 0.22, "Ir 5d": 0.33, "Si 3p": 0.35}}, "ground_state": {"method": "r²SCAN", "program": "our DFT code", "energy_above_hull_meV_per_atom": 75, "magnetic_order": "none"}, "notes_on_the_results": {"notes": ["Within 1.5 eV of the Fermi level the density of states, per eV and atom and averaged over about 0.1 eV, is highest (0.69) at the lower end of that range. Within 1.5 eV of the Fermi level it is lowest (0.27) at +0.35 eV.", "The remaining notes are on the crystal's structure and ground state.", "The crystal lies 75 meV per atom above another structure of this formula, a measured one (COD 1532208) in space group I-43m."]}, "run_times": {"this_property": ["Our DFT code, r²SCAN single point with density of states, 2 runs (11 atoms, 9×9×9 k-mesh, 17×17×17 k-mesh for the density of states): 42 to 49 s each on 16 vCPUs (AMD EPYC).", "Of these, the runs added for the analysis of the shells (methods run: r²SCAN) used 11 vCPU-minutes.", "Of these, the runs added for the analysis of the Fermi level (methods run: r²SCAN) used 13 vCPU-minutes.", "A calculation may also rest on runs that weren't added for it."]}}